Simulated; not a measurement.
{"property": "hyperfine couplings of a paramagnetic defect, as ESR and ENDOR would see them", "host": "3C-SiC", "formula": "SiC", "defect": "O on a site of C next to a vacancy of C", "symbol": "O_C–v_C", "charge": 1, "spin_S": "1/2", "method": "Every coupling is calculated by DFT, and not measured, in the plane-wave PAW program VASP 6.6.1 (a patched build), with the tensors as in Szász, Hornos, Marsman and Gali (Phys. Rev. B 88, 075202). Each is under its method's name: the screened hybrid HSE06; DD-PBE0, an unscreened hybrid with a share of 1/ε∞ = 0.153 of exact exchange (with ε∞ from r²SCAN in our DFT code); the meta-GGA r²SCAN; or the GGA PBEsol. With less exact exchange a trapped carrier tends to spread further. The cell has 216 sites, on r²SCAN's lattice from our DFT code, with the Γ point alone, a cutoff of 400 eV and the PAW files C, O and Si_GW. The starting structure and the spin came from an earlier search over sites, shapes and spins, in r²SCAN and HSE06 in our DFT code. HSE06 relaxed it at that spin, aiming at forces under 0.05 eV/Å. Each method was then made self-consistent at that one structure and spin, from HSE06's orbitals. The contact term includes VASP's perturbative term for the core's polarisation at C and O, which VASP finds with a GGA's potential in every method. It leaves out the frozen core's polarisation at Si. The calculation is scalar-relativistic, with no spin–orbit coupling, and so has no g shift and no orbital term. It has no vibrations either. Nuclear spins, moments and abundances are from EasySpin's table, after Stone (IAEA INDC(NDS)-0658 and 0650).", "lab_check": "For nuclei other than transition-metal guests' own, the method passed its check against 73 measured couplings of 45 centres: HSE06's median error in a coupling's size was 7%, with 65 within 30%. DD-PBE0's was 7%, r²SCAN's 10% and PBEsol's 19%. HSE06's median error in 16 measured quadrupole couplings' sizes was 8%, and 58 of 71 centres had the point group of their source's model. Signs weren't checked, and many of the measured values were read from abstracts or from others' tables. Another 8 measured centres have no finished calculation.", "known_error": "In tests in HSE06 on a few centres, the largest coupling of the atom with the most spin changed by up to 7% in a cell twice as large (5 centres, in SiC, AlN, Si₃N₄ and HfO₂), by up to 3% with a higher cutoff and finer grids (9 centres), and by under 1% when relaxed further (10). In the first two of those tests, weaker couplings changed by up to 11% and 6%. All of those were at the Γ point. For five more centres in smaller cells of InGaZnO₄, In₂O₃ and ZnO, three of them at a mean-value point, the higher cutoff and finer grids changed none by over 4%. In narrower gaps the spin reaches further, and the errors are larger: for Se⁺ in Si, in PBEsol, 512 sites on a mesh changed the nearest Si's coupling by about 20%, and a weaker one by over a factor of two. Each PAW file was tested on a few small radicals or free ions, against all-electron X2C in PySCF in the same functional, with the coupling's operator by our own code. Each isotope below has VASP's error in a for the worst test with s-like spin, and for the worst with pure p or d spin, whose a comes from polarisation alone, where there was such a test. Those errors are percentages of the all-electron HSE06 value, and a positive one lies on the side away from zero. With p or d spin, much of r²SCAN's and PBEsol's difference from HSE06 in a is this error in the core's treatment, so b and the atoms' spins compare the functionals more fairly. The field gradients weren't tested in that way. Quadrupole couplings of B, Zn, Ga, Ge and In may be somewhat off. Searching 61 defects again, with three times the random moves, found a lower state at 7 of their 183 stable charges (4%).", "definitions": "Couplings are for H = S·A·I, with the state's whole spin S, and include the sign of the isotope's magnetic moment. The isotropic part a is the contact term. The axial part b is half of the dipolar principal value of largest size, so an axial tensor has a + 2b along its axis and a − b across it. At g = 2, 28.0 MHz splits a line by 1 mT. Vzz is the electric field gradient's principal value of largest size, and η is |Vxx − Vyy|/|Vzz|. In the methods other than HSE06, b and Vzz are from the principal values whose axes lie nearest to HSE06's. An atom's spin is the net spin, in electrons, of all the space that is nearer to it than to any other atom, so a vacancy's is shared among its neighbours. The parts by angular momentum are those within its PAW sphere, which misses much of a diffuse orbital and can take in some of a neighbour's. Places are in Å from the defect's middle. They and the axes are in the Cartesian frame of the primitive cell below. A small v is a vacancy.", "notes": ["No mesh was run in this host to show the one k-point's error. In most centres in 4H-SiC a mesh moves some shell's coupling by over a tenth in PBEsol, so some here are probably as rough."], "structure_in_HSE06": {"in_words": "One O lies 0.33 Å from a 4-fold site of C, with 3 Si at 1.84 to 1.85 Å. A 4-fold site of C is empty, 3.35 Å from the O. Of the host's other atoms, these have drawn together: Si–Si from 3.08 to 2.35 Å.", "atoms_as_element_x_y_z_spin": ["O -1.18 -1.18 0.10 0.00", "Si 0.64 0.64 -1.03 0.10", "Si -2.13 -2.13 -1.17 0.00", "Si 0.08 -2.14 1.04 0.00", "Si -2.14 0.08 1.04 0.00", "Si 2.24 -0.01 0.95 0.23", "Si -0.01 2.24 0.95 0.23", "Si 2.28 2.28 -1.37 0.02"]}, "spin_on_all_atoms_by_element": {"HSE06": {"C": 0.36, "O": -0.01, "Si": 0.65}, "DD-PBE0": {"C": 0.36, "O": 0.0, "Si": 0.64}, "r²SCAN": {"C": 0.37, "O": 0.0, "Si": 0.64}, "PBEsol": {"C": 0.37, "O": 0.0, "Si": 0.63}}, "isotopes": {"¹⁷O": {"I": "5/2", "γ/2π_MHz/T": -5.774, "Q_barn": -0.0256, "natural_abundance_percent": 0.038, "tests_on_radicals": {"with s-like spin": {"all_electron_a_in_HSE06_MHz": -275, "VASP's_error_percent": {"HSE06": 3, "r²SCAN": 15, "PBEsol": 6}}, "with pure p spin": {"all_electron_a_in_HSE06_MHz": -58.8, "VASP's_error_percent": {"HSE06": 5, "r²SCAN": 69, "PBEsol": 19}}, "VASP's_error_in_b_in_HSE06_percent": 2}}, "²⁹Si": {"I": "1/2", "γ/2π_MHz/T": -8.465, "natural_abundance_percent": 4.6832, "tests_on_radicals": {"with s-like spin": {"all_electron_a_in_HSE06_MHz": -416, "VASP's_error_percent": {"HSE06": 1, "r²SCAN": -5, "PBEsol": 2}}, "with pure p spin": {"all_electron_a_in_HSE06_MHz": -145, "VASP's_error_percent": {"HSE06": 3, "r²SCAN": -15, "PBEsol": 8}}, "VASP's_error_in_b_in_HSE06_percent": -1}}, "¹³C": {"I": "1/2", "γ/2π_MHz/T": 10.708, "natural_abundance_percent": 1.07, "tests_on_radicals": {"with s-like spin": {"all_electron_a_in_HSE06_MHz": 288, "VASP's_error_percent": {"HSE06": 1, "r²SCAN": 9, "PBEsol": 5}}, "with pure p spin": {"all_electron_a_in_HSE06_MHz": 83.2, "VASP's_error_percent": {"HSE06": 5, "r²SCAN": 40, "PBEsol": 19}}, "VASP's_error_in_b_in_HSE06_percent": 3}}}, "about_the_shells": "No symmetry was imposed on the runs. The approximate point group has those of the crystal's operations that keep the nearby atoms within 0.07 Å (0.2 Å in a flexible network, if its bonds match), and the main spins and their couplings within 15%, in HSE06 or on a mesh if one was run. Spins and tensors are averaged over it, since the supercell and its k-point often have less symmetry than the defect. Where they split like nuclei by more than that, the group found is too low. A shell is the nuclei of one element that lie about as far from the defect's middle and whose principal values match within about 5% of the largest, by symmetry or by chance. Its values are their mean, and its place, neighbours and axis are those of one of them. Only the defect's own atoms, those with the most spin and the most strongly coupled are given, and none that lies nearly as close to the defect's image in the next cell. The values are for one frozen structure, whose spin can be gathered on fewer atoms than ESR finds. A real centre that hops or tunnels between like distortions shows their average, and one on another of the host's sites may differ.", "approximate_point_group": "Cs", "shells": [{"nucleus": "¹⁷O", "count": 1, "role": "the defect's own", "place_Å": "-1.18 -1.18 0.10", "from_the_nearest_atom_with_the_most_spin_Å": 3.72, "neighbours": "3 Si at 1.84 to 1.85 Å", "spin_on_each_atom": {"HSE06": -0.005, "DD-PBE0": -0.004, "r²SCAN": -0.004, "PBEsol": -0.001}, "spin_in_its_sphere_in_HSE06": {"p": -0.002}, "isotropic_a_MHz": {"DD-PBE0": 3.93, "r²SCAN": 4.85}, "core's_part_of_a_in_HSE06_MHz": -0.27, "axial_b_MHz": {"HSE06": 0.25, "DD-PBE0": 0.19, "r²SCAN": 0.27, "PBEsol": 0.08}, "principal_values_in_HSE06_MHz": [5.02, 4.28, 4.25], "axis_of_b_in_HSE06": "0.62 0.62 -0.48", "quadrupole_coupling_eQVzz/h_MHz": {"HSE06": 6.54, "DD-PBE0": 6.45, "r²SCAN": 6.45, "PBEsol": 6.12}, "η_in_HSE06": 0.01}, {"nucleus": "²⁹Si", "count": 2, "role": "the one with the most spin in HSE06", "place_Å": "-0.01 2.24 0.95", "neighbours": "3 C at 1.87 to 1.91 Å and 1 Si at 2.63 Å", "spin_on_each_atom": {"HSE06": 0.226, "DD-PBE0": 0.218, "r²SCAN": 0.222, "PBEsol": 0.175}, "spin_in_its_sphere_in_HSE06": {"s": 0.025, "p": 0.086, "d": 0.007}, "isotropic_a_MHz": {"DD-PBE0": -207, "r²SCAN": -231}, "axial_b_MHz": {"HSE06": -29.7, "DD-PBE0": -28.5, "r²SCAN": -28.8, "PBEsol": -22.6}, "principal_values_in_HSE06_MHz": [-277, -190, -187], "axis_of_b_in_HSE06": "-0.50 0.58 0.64"}, {"nucleus": "²⁹Si", "count": 1, "place_Å": "0.64 0.64 -1.03", "from_the_nearest_atom_with_the_most_spin_Å": 2.63, "neighbours": "2 C at 2.02 Å and 3 Si at 2.35 to 2.63 Å", "spin_on_each_atom": {"HSE06": 0.101, "DD-PBE0": 0.105, "r²SCAN": 0.099, "PBEsol": 0.108}, "spin_in_its_sphere_in_HSE06": {"s": -0.01, "d": 0.03}, "isotropic_a_MHz": {"DD-PBE0": 79.4, "r²SCAN": 86.7}, "axial_b_MHz": {"HSE06": -8.59, "DD-PBE0": -8.18, "r²SCAN": -9.03, "PBEsol": -6.49}, "principal_values_in_HSE06_MHz": [111, 98.6, 79.0], "axis_of_b_in_HSE06": "0.71 -0.71 0.00"}, {"nucleus": "¹³C", "count": 2, "place_Å": "1.24 -0.90 -2.20", "from_the_nearest_atom_with_the_most_spin_Å": 3.42, "neighbours": "4 Si at 1.87 to 2.02 Å", "spin_on_each_atom": {"HSE06": 0.051, "DD-PBE0": 0.05, "r²SCAN": 0.052, "PBEsol": 0.046}, "spin_in_its_sphere_in_HSE06": {"s": 0.006, "p": 0.027}, "isotropic_a_MHz": {"DD-PBE0": 39.6, "r²SCAN": 44.2}, "core's_part_of_a_in_HSE06_MHz": -4.66, "axial_b_MHz": {"HSE06": 4.8, "DD-PBE0": 4.78, "r²SCAN": 4.9, "PBEsol": 4.08}, "principal_values_in_HSE06_MHz": [49.9, 35.6, 35.3], "axis_of_b_in_HSE06": "-0.51 0.60 0.61"}, {"nucleus": "¹³C", "count": 2, "place_Å": "-1.02 3.40 -0.11", "from_the_nearest_atom_with_the_most_spin_Å": 1.87, "neighbours": "4 Si at 1.87 to 1.90 Å", "spin_on_each_atom": {"HSE06": 0.057, "DD-PBE0": 0.056, "r²SCAN": 0.057, "PBEsol": 0.05}, "spin_in_its_sphere_in_HSE06": {"s": 0.004, "p": 0.029}, "isotropic_a_MHz": {"DD-PBE0": 24.6, "r²SCAN": 30.8}, "core's_part_of_a_in_HSE06_MHz": -5.62, "axial_b_MHz": {"HSE06": 5.68, "DD-PBE0": 5.67, "r²SCAN": 5.89, "PBEsol": 4.97}, "principal_values_in_HSE06_MHz": [37.6, 20.7, 20.4], "axis_of_b_in_HSE06": "-0.68 0.72 -0.09"}, {"nucleus": "²⁹Si", "count": 2, "place_Å": "-2.10 4.47 0.99", "from_the_nearest_atom_with_the_most_spin_Å": 3.05, "neighbours": "4 C at 1.88 to 1.89 Å", "spin_on_each_atom": {"HSE06": 0.014, "DD-PBE0": 0.014, "r²SCAN": 0.014, "PBEsol": 0.013}, "spin_in_its_sphere_in_HSE06": {"s": 0.002, "p": 0.006, "d": 0.003}, "isotropic_a_MHz": {"DD-PBE0": -16.3, "r²SCAN": -17.8}, "axial_b_MHz": {"HSE06": -2.39, "DD-PBE0": -2.37, "r²SCAN": -2.46, "PBEsol": -2.06}, "principal_values_in_HSE06_MHz": [-21.2, -14.3, -13.8], "axis_of_b_in_HSE06": "-0.52 0.47 0.71"}, {"nucleus": "¹³C", "count": 2, "place_Å": "-1.02 1.14 2.08", "from_the_nearest_atom_with_the_most_spin_Å": 1.88, "neighbours": "4 Si at 1.86 to 1.91 Å", "spin_on_each_atom": {"HSE06": 0.02, "DD-PBE0": 0.021, "r²SCAN": 0.02, "PBEsol": 0.02}, "spin_in_its_sphere_in_HSE06": {"s": 0.002, "p": 0.01}, "isotropic_a_MHz": {"DD-PBE0": 11.7, "r²SCAN": 13.5}, "core's_part_of_a_in_HSE06_MHz": -1.8, "axial_b_MHz": {"HSE06": 2.16, "DD-PBE0": 2.16, "r²SCAN": 2.19, "PBEsol": 1.87}, "principal_values_in_HSE06_MHz": [16.0, 9.61, 9.33], "axis_of_b_in_HSE06": "-0.65 0.19 0.74"}, {"nucleus": "²⁹Si", "count": 2, "place_Å": "-2.10 2.27 3.18", "from_the_nearest_atom_with_the_most_spin_Å": 3.06, "neighbours": "4 C at 1.88 to 1.91 Å", "spin_on_each_atom": {"HSE06": 0.007, "DD-PBE0": 0.008, "r²SCAN": 0.007, "PBEsol": 0.009}, "spin_in_its_sphere_in_HSE06": {"s": 0.001, "p": 0.003, "d": 0.001}, "isotropic_a_MHz": {"DD-PBE0": -7.86, "r²SCAN": -8.29}, "axial_b_MHz": {"HSE06": -1.22, "DD-PBE0": -1.25, "r²SCAN": -1.25, "PBEsol": -1.4}, "principal_values_in_HSE06_MHz": [-10.4, -6.78, -6.6], "axis_of_b_in_HSE06": "-0.54 0.69 0.48"}], "agreement_between_methods": {"about": "Each is against HSE06. The overlap is 1 − Σ|s − s′|/Σ(|s| + |s′|) over all atoms, and is 1 where their spins are the same. The counts and the mean are over the shells above that have a principal value of 5 MHz or more in HSE06, and the mean is of the changes' sizes, in the principal value whose axis lies nearest to that of HSE06's largest.", "DD-PBE0": {"overlap_of_the_atoms'_spins": 0.98, "shells_with_the_same_sign_of_a": "8 of 8", "same_strongest_shell": true, "mean_change_in_the_largest_principal_value_percent": 5}, "r²SCAN": {"overlap_of_the_atoms'_spins": 0.98, "shells_with_the_same_sign_of_a": "8 of 8", "same_strongest_shell": true, "mean_change_in_the_largest_principal_value_percent": 8}, "PBEsol": {"overlap_of_the_atoms'_spins": 0.87, "shells_with_the_same_sign_of_a": "8 of 8", "same_strongest_shell": true, "mean_change_in_the_largest_principal_value_percent": 25}}, "host_crystal": {"space_group": "F-43m", "primitive_cell_Å": ["2.1783 -2.1783 0.0000", "-2.1783 0.0000 -2.1783", "2.1783 2.1783 0.0000"], "supercell_matrix": [[-3, 0, 3], [-3, 0, -3], [-3, -6, -3]], "nearest_image_Å": 13.1}, "run_times": ["a rough start in PBEsol or PBEsol+U, an HSE06 relaxation, and the couplings in HSE06 and then in the three other methods, in VASP (215 atoms): 3,883 s on 16 vCPUs (AMD EPYC)."]}